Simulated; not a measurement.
{"formula": "Sc3AlC", "space_group": "Pm-3m", "property": "electron–phonon coupling and superconductivity", "method": {"name": "An attempt at harmonic phonons and their coupling to the electrons by linear response in r²SCAN, without spin–orbit coupling, and then at the isotropic Eliashberg equations, with an assumed μ* of 0.13, the conventional value (arXiv:cond-mat/9604124), which we take at the phonons' root mean square energy", "program": "dft"}, "notes": ["The DFT code relaxed the crystal again in r²SCAN, where its volume is the same. Linear response gave its harmonic phonons and their coupling to the electrons, on a mesh that stands for a supercell 14 Å wide. The electrons' smearing of 0.4 eV, with which the phonons were calculated, can hide a weak charge-density wave. For the sums over the Fermi surface, the phonons and their coupling were interpolated onto a much denser mesh."], "caution": "Some of these results are doubtful; see the notes after them.", "values": {"electron_phonon_coupling_lambda": null, "superconducting_temperature_K": null}, "structure": {"cell": {"a": 4.502}, "sites": [["Sc", "3c", 0, 0.5, 0.5], ["Al", "1a", 0, 0, 0], ["C", "1b", 0.5, 0.5, 0.5]], "relaxed_in": "r²SCAN", "starting_structure": "a calculated one from the Materials Project"}, "ground_state": {"method": "r²SCAN", "program": "dft", "energy_above_hull_meV_per_atom": 0, "magnetic_order": "none"}, "notes_on_the_results": {"notes": ["No value is given. It is a semimetal or a poor metal, with a plasma energy of 0.8 eV in r²SCAN, whose few carriers depend too much on the functional and the mesh.", "The run's numbers follow all the same. They may be far off.", "Coupling: λ = 0.02, with 0.09 states per eV per atom at r²SCAN's Fermi level. The phonons that couple have a logarithmic mean of 24.8 meV and a root mean square of 31.4 meV, so λ⟨ω²⟩ = 20 meV². That product goes inversely as the mass of the atoms that move, so it weighs light atoms most, and compares the strength of scattering only between crystals of like masses. The highest phonon is 71.1 meV.", "Phonons under 27.3 meV give half of λ. By wavevector, the 5% of the zone that couples most strongly gives half. The three lowest of the 15 branches give 18%. By the atoms that move, Sc gives 0.01, Al gives 0.01 and C gives 0.00.", "Transition: the isotropic Eliashberg equations give none down to 0.1 K with an assumed repulsion of μ* = 0.13, or even 0.10.", "The coupling makes the electrons 1 + λ = 1.02 times as heavy, and with that their heat capacity over the temperature is γ = 1.04 mJ/(mol K²) per formula unit. The bands alone give a plasma energy of E = 0.8 eV and a Fermi speed of v = 0.24 × 10⁶ m/s, in the mean over directions. With no isotropic transition, no gap, penetration depth or coherence length is given.", "With an eighth of the points on the mesh for the Fermi surface, λ comes out 6% lower. That is usually mostly the coarser mesh's own error, and no error bar. The full mesh's density of states is within 3% of the converged one. The phonons' own mesh wasn't refined. The phonons were calculated directly at none of the wavevectors that would double the primitive cell, so an instability there could be missed."], "on_the_method": {"known_error": "In our tests on 39 superconductors it gave 0.3 to 5.5 times the measured transition temperature, and typically 1.3 times, on 20 its λ was typically 1.5 times the value inferred from experiment, and a few metals that hardly superconduct, or don't, got transitions of up to 12 K. Those runs had passed the checks that this one failed."}}, "run_times": {"this_property": ["r²SCAN single point, 2 runs (5 atoms): 5 s (5×5×5 k-mesh) and 14 s (11×11×11 k-mesh) on 4 vCPUs.", "r²SCAN relaxation (5 atoms, 500 k-points, 2 steps): 7 s on 4 vCPUs (Intel Xeon 6975P-C).", "r²SCAN DFPT electron–phonon coupling with its ground state, Boltzmann resistivity and Eliashberg equations (5 atoms, 9×9×9 k-mesh, 3×3×3 q-mesh, 22×22×22 fine k- and q-mesh): 9.0 min on 16 vCPUs (AMD EPYC).", "Together these used 2.4 vCPU-hours."]}}